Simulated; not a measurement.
{"formula": "Cs2LiUCl6", "space_group": "Fm-3m", "property": "effective masses", "method": {"name": "r²SCAN+U without spin–orbit coupling or phonons, as the bare bands' conductivity masses, averaged over each edge's carriers at 300 K", "program": "The DFT code and BoltzTraP2 26.3.1"}, "notes": ["The distance to the next band is the least at one k-point, among the states within 0.1 eV of the edge.", "A density-of-states mass is that of one band with both spins which would hold as many carriers.", "The moments are held in their order, which a real crystal may have lost at 300 K. Another order, even of nearly the same energy, can halve or double a heavy mass.", "Values are capped at 50 mₑ. A heavier mass is only rough, and the interpolation's noise can make it far too light.", "These masses can depend strongly on the U, and with the same U two codes differed by a quarter in one of our tests. Real carriers in such a crystal may hop as small polarons, which are left out.", "In reality an actinide's 5f bands are much changed by spin–orbit coupling and by correlation, which are left out, so the figures for any edge that is made of them are only a rough guide.", "The remaining notes are on the crystal's structure and ground state.", "The ground state's moments on uranium are the spins alone, without the orbital moments that spin–orbit coupling brings. The real moments on uranium, and their order, may be quite different, or they may vanish.", "In our tests on UO₂, CeO₂ and CeF₃, the gap in r²SCAN+U was about 1 to 3 eV too narrow (against the measured gaps in Chen and Kaltsoyannis, J. Phys. Chem. C 126, 11426, 2022; Lukens et al., Chemical Science, 2023; and Itoh et al., Journal of Luminescence, 2009).", "With spin–orbit coupling a gap in r²SCAN+U is usually too narrow, so it needn't be nearer the real one than the gap without.", "r²SCAN+U can choose the wrong magnetic order, or give one to a crystal that really has none."], "caution": "Some of these results are doubtful; see the notes after them.", "values": {"electron_mass_mₑ": 2.9, "electron_density_of_states_mass_mₑ": 2.8, "effective_density_of_conduction_states_at_300_K_per_cm3": 1.2e+20, "conduction_bottom_at": "Γ", "distance_to_the_next_conduction_band_of_its_spin_eV": 0.0, "distance_to_the_conduction_bottom_of_the_other_spin_eV": 0.55, "hole_mass_mₑ": "over 50", "hole_density_of_states_mass_mₑ": 21, "effective_density_of_valence_states_at_300_K_per_cm3": 2.4e+21, "valence_top_at": "L", "distance_to_the_next_valence_band_of_its_spin_eV": 0.0, "distance_to_the_valence_top_of_the_other_spin_eV": "over 3"}, "structure": {"cell": {"a": 10.696}, "sites": [["Cs", "8c", 0.25, 0.25, 0.25], ["Li", "4a", 0, 0, 0], ["U", "4b", 0.5, 0.5, 0.5], ["Cl", "24e", 0.2426, 0, 0]], "relaxed_in": "r²SCAN+U (U = 1 eV on uranium)", "starting_structure": "a calculated one from the Alexandria database"}, "ground_state": {"method": "r²SCAN+U", "program": "dft", "energy_above_hull_meV_per_atom": 0, "magnetic_order": "ferromagnetic", "kind_of_order_is_decided_in_this_method": false}, "notes_on_the_results": {"notes": ["Three bands of one spin meet at the conduction bottom, to within 5 meV.", "Holes, whose edge lies at L: 85 mₑ in all directions. Their density-of-states mass, that of one band with both spins which would hold as many carriers as all their valleys do, is 21.0 mₑ. At the edge's own wavevector, the next band of its spin lies 0.06 eV lower. Among the states within 0.1 eV of the edge, that vertical distance falls to zero. The other spin's edge lies about 3.21 eV lower.", "The remaining notes are on the crystal's structure and ground state.", "The magnetic order is undecided, since the lowest states are too close to rank with confidence. The spins lie 7.6 Å or more apart and hardly couple, so they would be paramagnetic at all but the lowest temperatures.", "The gap depends on the order: in r²SCAN+U and on the same k-points, another state, with opposed spins and no net moment, has a gap that is 0.12 eV wider."], "on_the_method": {"known_error": "We have no test on magnets or on bands as narrow as its holes', whose masses depend strongly on the functional and the U, and whose real carriers often hop as small polarons."}}, "run_times": {"this_property": ["r²SCAN+U single point with band energies, 2 runs (10 atoms, 128 k-points, spin-polarised): 38 s (bands at 16 k-points) and 43 s (bands at 14 k-points) on 4 vCPUs (Intel Xeon).", "r²SCAN+U single point with band energies, 3 runs (10 atoms, 128 k-points, spin-polarised): from 20 s (bands at 79 k-points) to 69 s (bands at 320 k-points) on 16 vCPUs, summing to 2.5 min.", "BoltzTraP2, band interpolation and Boltzmann transport (10 atoms, 10 bands, 73 irreducible k-points): 7 s on 4 vCPUs (Intel Xeon).", "Together these used 46 vCPU-minutes."]}}